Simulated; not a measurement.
{"formula": "PbCd(SeO3)2", "space_group": "R-3", "property": "refractive index and optical absorption", "method": {"name": "r²SCAN with spin–orbit coupling, by independent particles, with the shift that would give HSE06's gap without the coupling, and without excitons, local fields or phonons", "program": "dft", "known_error": "In our tests it missed 15 measured gaps of compounds of Tl, Pb or Bi by 0.4 eV on average, mostly too low, and eight refractive indices were 4% too high."}, "notes": ["Each transition is smeared by 0.1 eV, which limits how well an onset is placed.", "Local fields, which are strong in a molecule or a molecular ion, would lower the index most along its bonds, and can halve the birefringence.", "The remaining notes are on the crystal's structure and ground state.", "The gap in r²SCAN is typically 20 to 30% too narrow, by our tests.", "With spin–orbit coupling a gap in r²SCAN is usually too narrow, so it needn't be nearer the real one than the gap without."], "structure": {"cell": {"a": 5.537, "c": 17.45}, "sites": [["Pb", "3a", 0, 0, 0], ["Cd", "3b", 0, 0, 0.5], ["Se", "6c", 0, 0, 0.2073], ["O", "18f", 0.0331, 0.4125, 0.9152]], "relaxed_in": "r²SCAN", "starting_structure": "a calculated one from the Alexandria database"}, "values": {"refractive_index_at_long_wavelengths": 2.06, "electronic_permittivity": 4.24, "refractive_index_at_589_nm": 2.13, "refractive_index_at_589_nm_by_polarisation": {"across c": 2.17, "along c": 2.04}, "birefringence_at_long_wavelengths": 0.122, "birefringence_at_589_nm": 0.122, "abbe_number": 21, "onset_of_direct_absorption_at_1_per_μm_eV": 3.86, "onset_above_band_gap_eV": 0.01, "onset_of_direct_absorption_at_10_per_μm_eV": 4.2, "direct_absorption_at_589_nm_per_μm": 0, "efficiency_of_an_ideal_solar_cell_0.5_μm_thick_by_direct_absorption_percent": 0.1}, "ground_state": {"method": "r²SCAN", "program": "dft", "energy_above_hull_meV_per_atom": 61, "magnetic_order": "none"}, "notes_on_the_results": {"notes": ["Every transition is moved up by 0.71 eV, which without the coupling would make the least direct gap 4.32 eV, as in HSE06. The coupling narrows r²SCAN's least direct gap by 0.47 eV, to 3.13 eV, which the shift makes 3.85 eV. The band gap is taken as 3.85 eV too, since the change in r²SCAN's would leave the one in HSE06 at 3.86 eV, above that direct gap.", "Some polarisation reaches 1 per μm at 3.85 eV, and at 3.94 eV all of them do, a spread of 0.09 eV. By axis, it is first reached at 3.94 eV across c and 3.85 eV along c.", "Up to 11 eV, the mean ε₂, smoothed by 0.1 eV, has peaks of 2.3 at 4.6 eV, 4.0 at 5.4 eV and 5.0 at 6.9 eV.", "Without the coupling, by the same functional and shift, absorption would reach 1 per μm at 4.37 eV, which is 0.05 eV above its band gap of 4.32 eV; the spread between polarisations would be 0.17 eV; the index at 589 nm would be 2.09; the Abbe number would be 25.0; a film's efficiency would be 0.0%."]}, "run_times": {"this_property": ["r²SCAN single point, 2 runs (10 atoms): 6 s (4×4×4 k-mesh) and 9 s (245 k-points) on 4 vCPUs (Intel Xeon).", "HSE06 single point with band energies (10 atoms, 50 k-points, bands at 5 k-points): 16 s on 16 vCPUs (Intel Xeon).", "r²SCAN+SOC single point with band energies (10 atoms, 4×4×4 k-mesh, with a search for the band edges over many further k-points): 6 s on 16 vCPUs (Intel Xeon).", "r²SCAN+SOC single point with independent-particle optics (10 atoms, 196 k-points, 5,292-point k-mesh for the optics, 168 bands): 8.1 min on 16 vCPUs (Intel Xeon).", "r²SCAN single point with independent-particle optics (10 atoms, 196 k-points, 5,292-point k-mesh for the optics, 84 bands): 39 s on 16 vCPUs (Intel Xeon).", "r²SCAN single point with independent-particle optics (10 atoms, 100 k-points, 84 bands, k·p interpolation between the k-points): 23 s on 4 vCPUs (Intel Xeon).", "Together these used 2.5 vCPU-hours."]}}